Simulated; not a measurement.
{"formula": "Ag3FeV2O8", "space_group": "C2/c", "property": "refractive index and optical absorption", "method": {"name": "r²SCAN+U by independent particles, moved to HSE06's gap, without excitons, local fields, phonons or spin–orbit coupling", "program": "dft", "known_error": "We have no test on magnets, and in our tests on 54 other crystals with direct gaps over 1.2 eV, it missed the refractive index measured below the gap by 3% on average."}, "notes": ["In a magnet one shift for all transitions is crude, and those within an ion's own shell, which colour many such crystals, are missing.", "The onsets share the error of HSE06's gap. In our tests on 44 magnetic insulators of 3d metals, HSE06 missed the measured gap, mostly an edge of absorption, by 0.7 eV on average, and was usually too wide.", "The remaining notes are on the crystal's structure and ground state.", "In our tests on oxides, the gap in r²SCAN with a U missed measured ones by 0.5 eV on average, and was about as often too wide as too narrow.", "r²SCAN+U can choose the wrong magnetic order, or give one to a crystal that really has none."], "values": {"refractive_index_at_long_wavelengths": 2.29, "electronic_permittivity": 5.25, "refractive_index_at_589_nm": 2.43, "refractive_index_at_589_nm_by_polarisation": {"nearly perpendicular to the bc plane": 2.39, "nearly perpendicular to the ac plane": 2.41, "at 4° from c": 2.48}, "birefringence_at_long_wavelengths": 0.062, "birefringence_at_589_nm": 0.092, "abbe_number": 11, "onset_of_direct_absorption_at_1_per_μm_eV": 2.9, "onset_above_band_gap_eV": 0.08, "onset_of_direct_absorption_at_10_per_μm_eV": 3.35, "direct_absorption_at_589_nm_per_μm": 0, "efficiency_of_an_ideal_solar_cell_0.5_μm_thick_by_direct_absorption_percent": 5.6}, "structure": {"cell": {"a": 9.834, "b": 5.068, "c": 14.479, "beta": 95.15}, "sites": [["Ag", "4e", 0, 0.0375, 0.25], ["Ag", "8f", 0.1575, 0.444, 0.6484], ["Fe", "4a", 0, 0, 0], ["V", "8f", 0.1674, 0.4645, 0.8972], ["O", "8f", 0.0562, 0.1914, 0.8851], ["O", "8f", 0.1094, 0.3227, 0.4751], ["O", "8f", 0.1658, 0.1398, 0.0734], ["O", "8f", 0.1647, 0.3708, 0.2952]], "relaxed_in": "r²SCAN+U (U = 2.5 eV on Fe and 1 eV on V)", "starting_structure": "a measured one from the Crystallography Open Database"}, "ground_state": {"method": "r²SCAN+U", "program": "dft", "energy_above_hull_meV_per_atom": 0, "magnetic_order": "antiferromagnetic"}, "notes_on_the_results": {"notes": ["Every transition is moved up by 1.03 eV, which makes the least direct gap 2.86 eV, as in HSE06. The band gap in HSE06 is 2.82 eV, and without phonons nothing is absorbed between the two.", "The transition across r²SCAN+U's least direct gap is weak: its Kane energy 2|p|²/m is 0.04 eV, as a mean over polarisations. The first transition at that point whose mean Kane energy is 1 eV or more lies 2.76 eV higher.", "Some polarisation reaches 1 per μm at 2.86 eV, and at 2.97 eV all of them do, a spread of 0.12 eV. The first polarisation lies at 24° from a and the last at 48° from c, 68° apart.", "Up to 10 eV, the mean ε₂, smoothed, has peaks of 4.7 at 4.4 eV and 5.6 at 6.3 eV.", "Sunlight (AM1.5G) offers 2.9 mA/cm² above the band gap of 2.82 eV, of which a film 500 nm thick on a mirror, with no reflection at its front, absorbs 2.4. With only the radiative loss of a perfect absorber with that gap, a film's efficiency would be 5.6%."]}, "run_times": {"this_property": ["HSE06 single point with band energies (56 atoms, 8 k-points, bands at 6 k-points, spin-polarised): 4.3 min on 32 vCPUs (AMD EPYC).", "r²SCAN+U single point with independent-particle optics (56 atoms, 60 k-points, 218 empty bands, spin-polarised): 66 min on 32 vCPUs (AMD EPYC).", "r²SCAN+U single point with independent-particle optics (56 atoms, 60 k-points, 1 k-point for the optics, 137 empty bands, spin-polarised): 9.3 min on 16 vCPUs (AMD EPYC).", "Together these used 40 vCPU-hours."]}}